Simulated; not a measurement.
{"formula": "HfNiPt6", "space_group": "P4/mmm", "property": "magnetic moments under pressure", "method": {"name": "r²SCAN, from cells of slightly less and more volume with the shape and atoms relaxed, at 0 K", "program": "dft", "known_error": "In our tests of r²SCAN on three strongly magnetic metals, the net moment's fall with pressure was within 12% of the measured one in two of them, but three times too small in YFe₂, and in 29 crystals whose d ln m/d ln V was 1 or more, another meta-GGA found no magnetic order in half, and typically differed by a factor of two in the rest."}, "notes": ["The values leave out spin–orbit coupling.", "The remaining notes are on the crystal's structure and ground state.", "A non-collinear magnetic order, of which none was calculated, may be lower.", "r²SCAN can give a metal moments that are too large, or that the real one lacks, and can choose the wrong order."], "caution": "Some of these results are doubtful; see the notes after them.", "structure": {"cell": {"a": 5.575, "c": 3.93}, "sites": [["Hf", "1a", 0, 0, 0], ["Ni", "1c", 0.5, 0.5, 0], ["Pt", "2f", 0, 0.5, 0], ["Pt", "4k", 0.2535, 0.2535, 0.5]], "relaxed_in": "r²SCAN", "starting_structure": "a calculated one from the Alexandria database"}, "values": {"log_moment_slope_with_log_volume": 2.29, "hydrostatic_bulk_modulus_GPa": 236}, "ground_state": {"method": "r²SCAN", "program": "dft", "energy_above_hull_meV_per_atom": 16, "magnetic_order": "antiferromagnetic"}, "notes_on_the_results": {"notes": ["With 2% less and more volume (steps of 0.02 in ln V), and the shape and atoms relaxed, in the same magnetic order, the pressure changes by +4.99 and −4.47 GPa, which is a bulk modulus of 236 GPa. Each 1% of volume changes a by 0.32% and c by 0.35%.", "The integral of the spin density's size, which is 0.17 μB per atom, changes by −4.38% when squeezed and by +4.78% when stretched, so d ln m/d ln V is 2.29.", "Its elastic constants didn't settle whether the structure is mechanically stable, and these results are for it with its symmetry kept."]}, "run_times": {"this_property": ["r²SCAN relaxation in a fixed cell, 5 runs (16 atoms, 350 k-points, spin-polarised): from 43 s (1 step) to 77 s (3 steps) on 16 vCPUs (AMD EPYC), summing to 4.9 min."]}}